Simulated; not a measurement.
{"formula": "Zn2GeSiN4", "space_group": "I-4", "property": "point defect", "of": {"defect": "Al on Si's site"}, "method": {"name": "HSE06 supercell at one k-point, with the atoms held where r²SCAN left them after a search in PBEsol, and corrected for its size", "program": "VASP 6.6.1, with our DFT code for the band gap and the permittivities, and pydefect 0.10.1 for the correction", "known_error": "Only two deep acceptors' levels were checked, which were 0.06 and 0.13 eV deeper than measured; it binds localised holes less deeply than our study in r²SCAN, by up to 2 eV in the widest gaps."}, "notes": ["Charges from +1 to −1 were calculated, in a supercell of 80 atoms whose images lie 9.6 Å apart. There, at one mean-value k-point, away from Γ, VASP relaxed eleven defect structures with PBEsol, and then, with r²SCAN, the best at each charge that the defect held. A relaxation stops, often at its first step in the second functional, once it is predicted to gain under 4 meV more in the first or 8 meV in the second, and that gain is counted. One that runs out of steps may have up to 50 meV left. The size correction (after Kumagai and Oba) uses a static permittivity of 9.5 to 9.8 by axis.", "This Al has no valence electron left to give once the defect's charge is −1, so at +1 the further holes are on the host's atoms. Only the nearest neighbours are listed, so longer bonds may be left out.", "The remaining notes are on the crystal's structure and ground state.", "The gap in r²SCAN is typically 20 to 30% too narrow, by our tests."], "caution": "Some of these results are doubtful; see the notes after them.", "structure": {"cell": {"a": 4.496, "c": 8.515}, "sites": [["Zn", "2a", 0, 0, 0], ["Zn", "2c", 0, 0.5, 0.25], ["Ge", "2b", 0, 0, 0.5], ["Si", "2d", 0, 0.5, 0.75], ["N", "8g", 0.2059, 0.2607, 0.6299]], "relaxed_in": "r²SCAN", "starting_structure": "a calculated one from the Open Quantum Materials Database"}, "values": {"host_band_gap_eV": 4.0, "stable_charges": [1, 0, -1], "transition_levels": [{"charges": "+1/0", "above_valence_band_eV": 0.23, "below_conduction_band_eV": 3.78}, {"charges": "0/-1", "above_valence_band_eV": 0.48, "below_conduction_band_eV": 3.52}]}, "ground_state": {"method": "r²SCAN", "program": "our DFT code", "energy_above_hull_meV_per_atom": 9, "magnetic_order": "none"}, "notes_on_the_results": {"notes": ["VASP then ran HSE06 on four of the defect's structures and on the perfect cell, with the atoms held. Those are the states that were stable in r²SCAN or might become so, and the hybrid hasn't tested any other charge. The valence-band top is the perfect cell's highest level, moved by r²SCAN's step from its k-point to the true top, and the gap of 4.0 eV is HSE06's by our DFT code.", "As the Fermi level rises through the gap, the defect's charge goes from +1 to 0, then −1. (+1/0) lies 0.23 eV above the valence-band top and 3.78 eV below the conduction-band bottom. (0/−1) lies 0.48 eV above the valence-band top and 3.52 eV below the conduction-band bottom.", "Counting from the valence-band top, the study from r²SCAN's energies, in the same gap, has (+1/0) unsettled at 0.00 eV; (0/−1) at 0.63 eV. That study's energy at a charge of 0 isn't plain r²SCAN's, whose self-interaction tends to spread a carrier. The trapped hole's energy is taken from its orbital, as calculated in the same structure without that carrier.", "At a charge of −1, it has 4 N at 1.85 Å, where Si had 4 N at 1.75 Å. At a charge of 0, with one unpaired electron and 52% of the atoms' spin on two N, it has 4 N at 1.83 to 1.87 Å, where Si had 4 N at 1.75 Å. At a charge of +1, it has 4 N at 1.78 to 1.84 Å, where Si had 4 N at 1.75 Å, and lies 0.3 Å off the site, and 2 N atoms have moved 0.7 Å off their sites, and two N have formed a bond of 1.60 Å.", "With self-interaction taken out, the study in r²SCAN traps a hole 0.63 eV from the valence-band top, at a charge of 0. Methods can differ by half an eV or more on such a carrier, even on one structure.", "HSE06 often makes so wide a gap too narrow, by a few tenths of an eV or, in the widest, by over 2 eV, so levels may lie further from one edge or both than is given, and one just inside the true gap may be missed.", "Another form of this crystal is 4 meV per atom lower, so this one may be unstable to a distortion that this supercell can't hold."]}, "run_times": {"this_property": ["Our DFT code, r²SCAN single point (8 atoms, 5×5×5 k-mesh): 5 s on 4 vCPUs (AMD EPYC).", "Our DFT code, HSE06 single point with band energies (8 atoms, 75 k-points, bands at 3 k-points): 25 s on 16 vCPUs (AMD EPYC).", "Our DFT code, r²SCAN single point with band energies (8 atoms, 245 k-points, bands at 4 k-points): 7 s on 4 vCPUs (AMD EPYC).", "Our DFT code, r²SCAN DFPT Γ-point phonons, permittivity and Born charges with their ground state (8 atoms, 5×5×5 k-mesh, further k-points of its own for the field's response): 21 s on 16 vCPUs (Intel Xeon).", "pydefect, finite-size charge corrections, 15 runs: 2 to 5 s each on 4 vCPUs (AMD EPYC), summing to 38 s.", "Its runs, timed or not, include those on the perfect crystal, and the semilocal search for the defect's structures."]}}